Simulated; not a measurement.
{"formula": "ScIrSn", "space_group": "P6_3/mmc", "property": "orbital make-up of the electronic states", "method": {"name": "r²SCAN, with Löwdin's projections of the states", "program": "our DFT code", "known_error": "In our tests on 61 crystals, our DFT code and VASP agreed within 0.05 eV on a centre and 1 point on a share nine times in ten, but another choice of orbitals often changes a share by 10 to 60% of itself, and typically moves a centre by 0.1 eV, or by 0.3 for an early metal's d and 0.7 for a metal's p."}, "notes": ["Our DFT code projects the states on free atoms' orbitals, made orthogonal by Löwdin's method, and our own script averages over energy, so counts and shares are approximate.", "A shell's centre is the mean energy of the middle 80% of its filled states, over all its element's atoms, and its marks are the means around their 10% and 90% points. Its count includes its share of the bonds, so a formally empty shell has one too.", "Energies are from the Fermi level, and states are counted down to −12 eV, or −17 for Sc 3d, Sn 5s and Sn 5p. A shell may have gaps between its marks, so its centre is a mean and needn't be a level. Weight in a distant band can pull a mark far out, and the centre too.", "Densities of states are of both spins, and are converged to about 5%, except beside narrow peaks and in dips. Those at the Fermi level are averaged over about 0.1 eV, so beside a steep edge they take in its tail.", "The rest of the states lies in shells that aren't named, such as most elements' outer s, or in no orbital, as between the atoms. Most metals' empty p shells aren't projected on, so their neighbours' counts and shares take in part of that weight.", "The d shell of Sc is wide enough to take in part of the neighbours' states, so its weight in the filled states and at the Fermi level can be too high.", "These states are calculated without spin–orbit coupling, which would split Ir 5d and Sn 5p."], "values": {"filled_shells": {"Sc 3d": {"electrons_per_atom": 1.9, "centre_eV": -2.44, "lower_mark_eV": -6.1, "upper_mark_eV": -0.5}, "Ir 5d": {"electrons_per_atom": 8.2, "centre_eV": -2.67, "lower_mark_eV": -4.4, "upper_mark_eV": -1.3}, "Sn 5s": {"electrons_per_atom": 1.4, "centre_eV": -8.43, "lower_mark_eV": -9.8, "upper_mark_eV": -4.2}, "Sn 5p": {"electrons_per_atom": 2.9, "centre_eV": -3.67, "lower_mark_eV": -5.9, "upper_mark_eV": -1.0}}, "states_at_the_fermi_level_per_eV_per_atom": 0.4, "mean_states_per_eV_per_atom_in_ranges_from_the_fermi_level": {"−1.5 to 0 eV": 0.57, "−0.3 to 0 eV": 0.38, "0 to 0.3 eV": 0.39, "0 to 1.5 eV": 0.58}, "shares_at_the_fermi_level_percent": {"Ir 5d": 34, "Sc 3d": 33, "Sn 5p": 22, "Sn 5s": 2, "the rest": 9}, "states_at_the_fermi_level_per_eV_per_atom_of_its_element": {"Sc 3d": 0.39, "Ir 5d": 0.41, "Sn 5s": 0.02, "Sn 5p": 0.26}}, "structure": {"cell": {"a": 4.596, "c": 6.075}, "sites": [["Sc", "2a", 0, 0, 0], ["Ir", "2c", "1/3", "2/3", 0.25], ["Sn", "2d", "1/3", "2/3", 0.75]], "relaxed_in": "r²SCAN", "starting_structure": "a calculated one from the Alexandria database"}, "ground_state": {"method": "r²SCAN", "program": "our DFT code", "energy_above_hull_meV_per_atom": 61, "magnetic_order": "none"}, "notes_on_the_results": {"notes": ["Within 1.5 eV of the Fermi level the density of states, per eV and atom and averaged over about 0.1 eV, is highest (1.18) at −1.40 eV. It stays above half of that from −2.88 to −1.07 eV, which reaches beyond those 1.5 eV. Within 1.5 eV of the Fermi level it is lowest (0.36) at +1.35 eV.", "The remaining notes are on the crystal's structure and ground state.", "The crystal lies 61 meV per atom above another structure of this formula, one built by analogy with a form of LuIrSn, in space group P-62m."]}, "run_times": {"this_property": ["Our DFT code, r²SCAN single point with density of states (6 atoms, 486 k-points, 3,179-point k-mesh for the density of states): 35 s on 4 vCPUs (Intel Xeon)."]}}